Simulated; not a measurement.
{"formula": "PtCrGeO6", "space_group": "P4_2nm", "property": "electric field gradients and quadrupole couplings", "method": {"name": "r²SCAN", "program": "dft", "known_error": "In our tests on 74 crystals, none a known magnet or with a U, 83 quadrupole couplings lay typically 10% from the measured ones, but small ones can be far off, and in four salts with nearly degenerate d orbitals Fe's Mössbauer splittings were mostly 1.6 to 3 times too large."}, "notes": ["The gradients are for atoms at rest. Vzz is the tensor's principal value of largest size. A coupling is the size of eQVzz/h, for the isotope's tabulated quadrupole moment Q (Stone, IAEA, INDC(NDS)-0833, 2021). A site's number counts its element's sites in the structure's order.", "Spin–orbit coupling is left out, which can move the gradients at and beside Pt. In our tests it moved some heavy elements' by next to nothing, and Bi's in Bi₂Se₃ by over half.", "The gradients are those of the magnetic state, whose order, uneven filling of the orbitals or slight distortion can give a site a gradient or an asymmetry that the structure's symmetry forbids. Where it makes a site's atoms differ, the largest is given. An NQR line leaves out the hyperfine field of that order, which would split it.", "The remaining notes are on the crystal's structure and ground state.", "r²SCAN can choose the wrong magnetic order, or give one to a crystal that really has none."], "caution": "Some of these results are doubtful; see the notes after them.", "structure": {"cell": {"a": 4.453, "c": 8.969}, "sites": [["Pt", "2a", 0, 0, 0], ["Cr", "2a", 0, 0, 0.3334], ["Ge", "2a", 0, 0, 0.6653], ["O", "4c", 0.1867, 0.1867, 0.5019], ["O", "4c", 0.1968, 0.1968, 0.8264], ["O", "4c", 0.1996, 0.1996, 0.1728]], "relaxed_in": "r²SCAN", "starting_structure": "a calculated one from the Alexandria database"}, "values": {"sites": {"Pt": {"Vzz_1e21_V_per_m2": null}, "Cr": {"Vzz_1e21_V_per_m2": -7.36, "asymmetry": 0.23, "isotope": "53Cr", "quadrupole_coupling_size_MHz": 26.7, "highest_NQR_line_MHz": 13.5}, "Ge": {"Vzz_1e21_V_per_m2": 2.54, "asymmetry": 0.93, "isotope": "73Ge", "quadrupole_coupling_size_MHz": 12.0, "highest_NQR_line_MHz": 1.85}, "O1": {"Vzz_1e21_V_per_m2": -12.1, "asymmetry": 0.72, "Vzz_axis": "at right angles to c", "isotope": "17O", "quadrupole_coupling_size_MHz": 7.46, "highest_NQR_line_MHz": 2.07}, "O2": {"Vzz_1e21_V_per_m2": -11.4, "asymmetry": 0.49, "Vzz_axis": "at right angles to c", "isotope": "17O", "quadrupole_coupling_size_MHz": 7.08, "highest_NQR_line_MHz": 2.04}, "O3": {"Vzz_1e21_V_per_m2": -11.8, "asymmetry": 0.76, "Vzz_axis": "at right angles to c", "isotope": "17O", "quadrupole_coupling_size_MHz": 7.33, "highest_NQR_line_MHz": 2.02}}}, "ground_state": {"method": "r²SCAN", "program": "dft", "energy_above_hull_meV_per_atom": 14, "magnetic_order": "ferromagnetic"}, "notes_on_the_results": {"notes": ["In 10²¹ V/m², Vzz comes out as −4.46 (asymmetry 0.06) at Pt. That isn't given as a value, since it's what is left of large parts that cancel, on which our codes have disagreed.", "By Löwdin's projections, O1's p orbital along the axis of Vzz holds 1.84 electrons, and the two across it 1.57 each on average; O2's p orbital along the axis of Vzz holds 1.80 electrons, and the two across it 1.56 each on average; O3's p orbital along the axis of Vzz holds 1.83 electrons, and the two across it 1.57 each on average. These counts move charge from anions to cations, so they compare only between sites with like neighbours, and to about 0.03 electron. In our tests such counts followed large changes of a gradient, but not always those of about 10%.", "Where the asymmetry is near 1, Vzz's sign and axis say little.", "The remaining notes are on the crystal's structure and ground state.", "Without a U, the gap in r²SCAN of a compound with moments on an open d shell can be several times too narrow."]}, "run_times": {"this_property": ["r²SCAN single point with electric field gradients (18 atoms, 216 k-points, spin-polarised): 59 s on 4 vCPUs (AMD EPYC).", "r²SCAN single point (18 atoms, 216 k-points, spin-polarised): 78 s on 4 vCPUs (AMD EPYC).", "Together these used 9.1 vCPU-minutes."]}}